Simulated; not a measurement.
{"step": "RhCp(CO)2* → Rh(cyclo[CCHCHCHCH])(CO)2* + H*", "covered_by": "O*, 16 in the cell, or 10.2 a nm²", "abbreviations": {"Cp": "cyclopentadienyl, C5H5"}, "face": "Rh(111)", "about": "Part of a network of reactions for the thermal atomic layer deposition of Rh on itself. The slab was cut from the crystal at rev-vdW-DF2's lattice (a = 3.811 Å), and is 6.6 Å thick, with its lowest 50% of atoms held. In rev-vdW-DF2's tests of this slab with Cl, CO and an adatom, a finer k-mesh than the energies' moved an energy of adsorption by up to 0.01 eV (0.6%), a wider cell (where the site was the same) by 0.04 eV (2.1%), and more held layers by 0.06 eV (3.0%), where the percentages are of those energies' mean size. The clean slab has no moment in rev-vdW-DF2, but r²SCAN+rVV10 has a magnetic state that is 3 meV an atom lower, which isn't used.", "method": "Plane-wave PAW DFT in our DFT code. rev-vdW-DF2 made the structures and vibrations, from starts that learned potentials proposed, and r²SCAN+rVV10, optB88-vdW and RPBE are single points on those structures. optB88-vdW is close kin to rev-vdW-DF2, so their agreement shows little. RPBE has no dispersion, so it binds large fragments too weakly, to the slab and to each other. A star marks what is adsorbed. Energies are electronic, with no zero-point energy unless they say so. PET-MAD ran with D3 dispersion. The slab is Rh100, with its lowest 50 atoms held, in a cell of 1.57 nm² by 25 Å, with a dipole correction. Its k-mesh is 2×2 shifted for structures and 3×3 for energies, which are extrapolated from a Gaussian smearing of 0.2 eV. Each energy had a search for lower electronic states. rev-vdW-DF2's also tested for a magnet, and the other methods have spin only where it found one. In a bond or a structure the slab's atoms are marked (s) and the layer's (l), and z is from the slab's highest atom under the layer alone. Atoms count as bonded within 1.22 times the sum of their covalent radii plus 0.1 Å, and hollows of different stacking aren't told apart. Wavenumbers are with the slab held still, so by the reduced mass the stretch of a bond to one of its atoms is too low, by up to about half where that atom is much the lighter. The layer is held still too, so the stretch of a heavy atom's bond to one of its light atoms can be several times too low. The layer's copies are spectators, and whatever the equation names is added to them. Every structure has that same count, which stay whole on the slab but are arranged anew, and its energy is taken against the layer alone, as its own search arranged it, which needn't be the lowest way. What is added can squeeze the spectators into the rest of a small cell, which can cost more than on a wide face at this coverage. Only a metal atom that is added, bare or in a complex, may bond to spectators, and not if one of its ligands is their like. Any other bond to one counts as another species, and so as another step. Whether such a layer would form, or last at a process's temperature, isn't tested here. Each reactant and product is at its lowest found, in a cell of its own with the whole layer. But RhCp(CO)2* was sought by landing the free molecule, so a lower form may lie behind a barrier. A path may pass through such a form, and the values still count from the given one.", "the_layer_alone_in_rev-vdW-DF2": {"copies_by_their_bonds": {"O to 3 Rh": 16}}, "search": "The learned potential PET-MAD began 18 scans and 40 guesses with the bonds half made, tried tops in 112 further arrangements of the spectators, and refined the lowest. Another search began from a low pose of RhCp(CO)2* that DFT had relaxed. DFT tried only the lowest few paths, and a lower one may exist. Moves between sites, of the spectators too, are taken to be faster than the step.", "known_errors": ["Against 15 barriers of small molecules on Ru, Rh, Ir and NiAl, derived from measurements (three are those of functionals that match molecular beams, one of them RPBE), the mean absolute error was 0.41 eV (46% of the mean size) in rev-vdW-DF2, 0.50 (55%) in r²SCAN+rVV10, 0.35 (39%) in optB88-vdW and 0.16 (18%) in RPBE. On average rev-vdW-DF2 put the 7 from the gas 0.56 eV (77%) too low, the 5 splittings on the surface 0.29 eV (31%) too low and the 3 recombinations 0.28 eV (22%) too high. In rev-vdW-DF2, 29 differences between them of over 0.2 eV (0.87 on average) were 58% off, and 86% had the right sign. So rev-vdW-DF2 missed our pass mark (0.2 eV and 25%, with differences under 50% off and 85% right in sign). RPBE met it. Trends between faces are barely tested. No measured case had a halogen, a precursor or a large ligand, or was on Mo or a silicide.", "In all 26 whole reactions that were checked against tabulated enthalpies (of metal halides, carbonyls and RuO₄), all four methods put the way from the gaseous precursor to the film too far uphill, by a mean 1.6 to 1.9 eV a molecule (47% to 57% of the mean size). Their spread doesn't show this error, and how it's shared among the steps is unknown.", "That check is of clean faces. Among spectators only two values were checked, water's binding among O on Ru and CO's barrier to burning among O on Rh (with 0.44 of a layer, against the measured 0.5), and the mean absolute error was 0.18 eV (20% of the mean size) in rev-vdW-DF2, 0.33 (37%) in r²SCAN+rVV10, 0.18 (21%) in optB88-vdW and 0.27 (30%) in RPBE. These are too few for a pass.", "A lower arrangement may exist. A fragment that is no step's reactant has seldom had such a start.", "Of 161 random states and tops on covered faces, a search twice as long from another seed found one lower by over 0.1 eV for 29 (18%), by 1.12 eV at most, and only a higher one for 25. It found one for 1 of the 2 that had none.", "In 14 random cases with no spin in the narrower cells, VASP's r²SCAN+rVV10 gave the saddles' heights over their two ends within 0.008 eV of this program's on average (1.0% of their mean size), and 0.04 eV at worst."], "outcome": "The top is a saddle that was converged on DFT's forces, with a negative curvature along its mode. DFT relaxations from its two sides gave the structures before and after it. Those could stop at 0.05 eV/Å, so either may be a shelf and no true minimum.", "top_above_the_reactants_eV": {"covered": {"rev-vdW-DF2": 1.7, "r²SCAN+rVV10": 1.53, "optB88-vdW": 1.81, "RPBE": 2.01, "range": "0.48 eV, 27% of their mean size (0.28 eV without RPBE)"}, "clean": {"rev-vdW-DF2": 0.53, "r²SCAN+rVV10": 0.44, "optB88-vdW": 0.75, "RPBE": 1.17}}, "top_above_the_free_molecule_eV": {"covered": {"rev-vdW-DF2": -0.58, "r²SCAN+rVV10": -1.46, "optB88-vdW": -0.52, "RPBE": 2.15, "range": "3.61 eV, 307% of their mean size (0.94 eV without RPBE)", "signs": "differ, but only by RPBE's"}, "clean": {"rev-vdW-DF2": -2.64, "r²SCAN+rVV10": -3.2, "optB88-vdW": -2.43, "RPBE": -0.25}}, "rise_of_the_top_from_the_clean_face_eV": {"rev-vdW-DF2": 2.06, "r²SCAN+rVV10": 1.74, "optB88-vdW": 1.91, "RPBE": 2.4, "range": "0.66 eV, 33% of their mean size (0.32 eV without RPBE)", "signs": "agree"}, "entrance": "PET-MAD pressed the molecule through the layer onto the slab and lifted it off in several ways, and DFT relaxed only the highest point of the lowest one or two, with the height of its centre held and springs that keep its bonds from stretching far, which can raise it. A point whose layer then moved by over 0.8 Å is passed over, so the easiest way in may be lower. It lay 3.1 Å from the slab, and at -0.55 eV against the free molecule in rev-vdW-DF2. So no clear barrier over the gas was seen, but the potential may hide one further in.", "rates": {"about": "By transition-state theory, at kT/h over the highest in free energy of the top and the two sides, with no tunnelling, diffusion or count of equivalent paths. Where two fragments meet, a constant is per site, and is to be multiplied by both coverages. The adsorbate's atoms vibrate harmonically on a rigid slab, with imaginary modes and those under 50 cm⁻¹ raised to that, which understates the entropy of what is loosely bound. They leave out the layer's own vibrations and the entropy of its arrangements. The products apart have no energy here, so no rise to them is counted.", "°C": [200, 300, 400], "forward": {"rev-vdW-DF2_zero_point_change_to_the_top_eV": -0.17, "rev-vdW-DF2_prefactor_over_the_top_at_300_°C_per_s": "4.4e+12", "log10_rate_constant_per_s": {"rev-vdW-DF2": [-3.7, -0.8, 1.2], "r²SCAN+rVV10": [-1.9, 0.7, 2.5], "optB88-vdW": [-4.8, -1.7, 0.5], "RPBE": [-7.0, -3.6, -1.1], "range": [5.1, 4.3, 3.6], "range_without_RPBE": [2.9, 2.4, 2.0]}}, "from_the_gas": {"about": "Of an ideal gas that is trapped at every collision, and then either leaves or takes this step, on 15 sites a nm². It assumes a free way to where the path begins, which may be a ready hole in the layer, so the real chance may be orders of magnitude lower.", "collisions_per_site_and_s_at_10_Pa": [5400.0, 4900.0, 4500.0], "log10_chance_per_collision_if_the_way_in_is_free": {"rev-vdW-DF2": [-0.1, -0.5, -1.2], "r²SCAN+rVV10": [0.0, 0.0, 0.0], "optB88-vdW": [-0.3, -1.0, -1.7], "RPBE": [-28.3, -24.4, -21.6], "range": [28.3, 24.4, 21.6], "range_without_RPBE": [0.3, 1.0, 1.7]}}}, "in_rev-vdW-DF2": {"apart": {"RhCp(CO)2*": "Rh to 3 Rh; C to 1 Rh (×2)"}, "along_the_path": {"before": {"eV_against_the_top_on_the_structures_mesh": -1.56, "parting_C8–H9_Å": 1.09, "bonded": "Rh to 3 Rh; C to 1 Rh (×2)"}, "top": {"eV_against_the_top_on_the_structures_mesh": 0.0, "parting_C8–H9_Å": 1.65, "bonded": "Rh to 2 Rh; C to 1 Rh (×2); H to 2 Rh"}, "after": {"eV_against_the_top_on_the_structures_mesh": -0.1, "parting_C8–H9_Å": 2.14, "bonded": "Rh to 2 Rh; C to 1 Rh (×2); H to 3 Rh"}}, "at_the_top": {"bonds_to_the_slab_Å": {"Rh1–Rh(s)": [2.75, 2.77], "C8–Rh(s)": [2.09], "H9–Rh(s)": [1.73, 1.94], "C14–Rh(s)": [2.0]}, "own_bonds_Å": {"Rh1–C2": 2.25, "Rh1–C4": 2.29, "C2–C4": 1.43, "Rh1–C6": 2.27, "C4–C6": 1.42, "Rh1–C8": 2.19, "C6–C8": 1.45, "Rh1–C10": 2.26, "C2–C10": 1.43, "C8–C10": 1.45, "Rh1–C12": 1.89, "C12–O13": 1.15, "Rh1–C14": 2.04, "C14–O15": 1.17}, "bader_charge_e": 0.24, "bader_charges_e": {"Rh1": 0.51, "C2": -0.08, "C4": -0.06, "C6": -0.06, "C8": -0.21, "C10": -0.07, "C12": 0.99, "O13": -1.08, "C14": 0.88, "O15": -1.06}, "work_function_eV": {"the_layer_alone": 6.56, "with_it": 5.43}, "wavenumbers_cm-1": "762i 57 66 90 96 111 130 141 201 229 238 301 311 367 380 385 450 460 483 496 550 569 611 794 803 814 816 902 918 1000 1038 1055 1108 1165 1274 1304 1350 1379 1394 1847 2021 3137 3148 3159 3185", "to_the_nearest_spectators_Å": ["H11–O(l) 2.09", "H11–O(l) 2.25", "H7–O(l) 2.34"], "structure_Å": "Rh1 0.00 0.00 2.28; C2 0.86 1.25 3.93; H3 1.55 0.85 4.68; C4 -0.56 1.33 4.05; H5 -1.16 0.98 4.89; C6 -1.06 1.92 2.86; H7 -2.10 2.09 2.63; C8 0.05 2.17 1.96; H9 -0.03 3.48 0.96; C10 1.26 1.83 2.69; H11 2.29 1.95 2.38; C12 0.59 -1.73 2.75; O13 0.98 -2.72 3.18; C14 -1.92 -0.58 1.87; O15 -2.79 -0.87 2.60; Rh(s) 1.16 -0.18 -0.24; Rh(s) -1.50 -0.16 -0.03; Rh(s) -0.13 2.14 -0.13; Rh(s) 1.16 4.50 -0.19; O(l) 3.80 1.44 1.03; O(l) 2.53 3.70 0.98; O(l) -2.64 3.75 1.08"}}, "notes": ["In RPBE the reactant lies above the free molecule at this structure, so barriers and rates from that state mean little there."], "doubts": ["Some of these results are doubtful; see the notes after them."], "notes_on_the_results": {"doubts": ["On PET-MAD 7 of 64 starts of RhCp(CO)2* on the clean face broke up, so it may split as it lands. Its state is only the lowest that stayed whole."]}, "run_times": ["a search for a fragment's layers with the learned potential PET-MAD (133 atoms): 1,316 s on 16 vCPUs (AMD EPYC).", "anneals by molecular dynamics, and relaxations with a learned potential, and not DFT (116 atoms): 147 s on one shared H100.", "relaxations with a learned potential, and not DFT (116 atoms): 1 s on one shared H100.", "rev-vdW-DF2 relaxation of a slab in our DFT code, 4 runs (116 atoms): 80 to 96 s each on 16 vCPUs (AMD EPYC).", "rev-vdW-DF2 single point on a slab in our DFT code, with a search for lower electronic states, 3 runs (116 atoms): 46 to 789 s each on 16 vCPUs (AMD EPYC).", "a search for a fragment's poses with the learned potential PET-MAD (115 atoms): 945 s on 16 vCPUs (AMD EPYC).", "a search for a step's saddles with the learned potential PET-MAD, 3 runs (115 to 131 atoms): 1,608 to 2,112 s each on 16 vCPUs (AMD EPYC, Intel Xeon).", "a search for a fragment's poses among spectators with the learned potential PET-MAD (131 atoms): 1,584 s on 16 vCPUs (AMD EPYC).", "rev-vdW-DF2 search for a saddle and its ends in our DFT code, with the learned potential PET-MAD choosing the steps, 2 runs (131 atoms): 2,374 to 4,224 s each on 16 vCPUs (AMD EPYC, Intel Xeon).", "r²SCAN+rVV10 single point on a slab in our DFT code, with a search for lower electronic states, 2 runs (116 to 131 atoms): 272 to 454 s each on 16 vCPUs (AMD EPYC).", "optB88-vdW single point on a slab in our DFT code, with a search for lower electronic states, 2 runs (116 to 131 atoms): 91 to 158 s each on 16 vCPUs (AMD EPYC).", "RPBE single point on a slab in our DFT code, with a search for lower electronic states, 2 runs (116 to 131 atoms): 90 to 304 s each on 16 vCPUs (Intel Xeon).", "a run of our DFT code that needed more memory (131 atoms): 1,401 s on 16 vCPUs (Intel Xeon).", "rev-vdW-DF2 single point on a slab in our DFT code, with a search for lower electronic states (131 atoms): 1,050 s on 32 vCPUs (Intel Xeon).", "rev-vdW-DF2 force constants of an adsorbate by finite differences in our DFT code, 3 runs (131 atoms): 1,141 to 2,603 s each on 16 vCPUs (AMD EPYC, Intel Xeon)."]}